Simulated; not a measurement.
{"formula": "BeSeO3·H2O", "space_group": "P2_12_12_1", "property": "effective masses", "method": {"name": "r²SCAN without spin–orbit coupling or phonons, as the bare bands' conductivity masses, averaged over each edge's carriers at 300 K", "program": "The DFT code and BoltzTraP2 26.3.1", "known_error": "We have no test on bands as narrow as its holes', whose masses depend strongly on the functional, and whose real carriers often hop as small polarons, while in our tests the electrons' masses of 12 semiconductors were 8% off HSE06's."}, "notes": ["A carrier's mass is the harmonic mean over directions.", "The distance to the next band is the least at one k-point, among the states within 0.1 eV of the edge.", "The remaining notes are on the crystal's structure and ground state.", "The gap in r²SCAN is typically 20 to 30% too narrow, by our tests."], "values": {"electron_mass_mₑ": 2.5, "electron_masses_by_direction_mₑ": {"along c": 1.3, "along b": 3.0, "along a": 12}, "electron_density_of_states_mass_mₑ": 3.1, "effective_density_of_conduction_states_at_300_K_per_cm3": 1.4e+20, "conduction_bottom_at": "Γ", "distance_to_the_next_conduction_band_eV": 0.0, "hole_mass_mₑ": 5.2, "hole_masses_by_direction_mₑ": {"along b": 2.8, "along a": 8.7, "along c": 10}, "hole_density_of_states_mass_mₑ": 4.8, "effective_density_of_valence_states_at_300_K_per_cm3": 2.6e+20, "valence_top_at": "Γ", "distance_to_the_next_valence_band_eV": 0.0}, "structure": {"cell": {"a": 5.593, "b": 7.524, "c": 7.819}, "sites": [["Be", "4a", 0.114, 0.2383, 0.2323], ["H", "4a", 0.1325, 0.5918, 0.5588], ["H", "4a", 0.2269, 0.5381, 0.1845], ["Se", "4a", 0.2077, 0.0842, 0.5764], ["O", "4a", 0.091, 0.0874, 0.0836], ["O", "4a", 0.1614, 0.767, 0.2117], ["O", "4a", 0.21, 0.8302, 0.8841], ["O", "4a", 0.2336, 0.4152, 0.142]], "relaxed_in": "r²SCAN", "starting_structure": "a calculated one from the Materials Project"}, "ground_state": {"method": "r²SCAN", "program": "dft", "energy_above_hull_meV_per_atom": 0, "magnetic_order": "none"}, "run_times": {"this_property": ["r²SCAN single point with band energies, 5 runs (32 atoms, 36 k-points): from 16 s (bands at 39 k-points) to 48 s (bands at 320 k-points) on 16 vCPUs (AMD EPYC), summing to 2.8 min.", "BoltzTraP2, band interpolation and Boltzmann transport (32 atoms, 8 bands, 444 irreducible k-points): 7 s on 4 vCPUs (AMD EPYC).", "Together these used 46 vCPU-minutes."]}}